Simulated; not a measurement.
{"formula": "K3Y3ZrS8", "space_group": "R-3m", "property": "orbital make-up of the electronic states", "method": {"name": "r²SCAN+rVV10, with Löwdin's projections of the states", "program": "our DFT code", "known_error": "In our tests on 61 crystals, our DFT code and VASP agreed within 0.05 eV on a centre and 1 point on a share nine times in ten, but another choice of orbitals often changes a share by 10 to 60% of itself, and typically moves a centre by 0.1 eV, or by 0.3 for an early metal's d and 0.7 for a metal's p."}, "notes": ["Our DFT code projects the states on free atoms' orbitals, made orthogonal by Löwdin's method, and our own script averages over energy, so counts and shares are approximate.", "A shell's centre is the mean energy of the middle 80% of its filled states, over all its element's atoms, and its marks are the means around their 10% and 90% points. Its count includes its share of the bonds, so a formally empty shell has one too.", "Energies are from the valence-band top, and states are counted down to −17 eV. A shell may have gaps between its marks, so its centre is a mean and needn't be a level. Weight in a distant band can pull a mark far out, and the centre too.", "The shares of the highest filled and the lowest empty state are means over any states that are degenerate with them. Those within 0.3 eV can differ, since a flatter band nearby can outweigh that state.", "The rest of the states lies in shells that aren't named, such as most elements' outer s, or in no orbital, as between the atoms. Most metals' empty p shells aren't projected on, so their neighbours' counts and shares take in part of that weight.", "The d shell of Y is wide enough to take in part of the neighbours' states, so its weight in the filled states can be too high.", "The remaining notes are on the crystal's structure and ground state.", "The gap in r²SCAN+rVV10 is typically 20 to 30% too narrow, by our tests."], "structure": {"cell": {"a": 7.884, "c": 22.132}, "sites": [["K", "9d", 0.5, 0, 0.5], ["Y", "9e", 0.5, 0, 0], ["Zr", "3a", 0, 0, 0], ["S", "6c", 0, 0, 0.2655], ["S", "18h", 0.1585, 0.8415, 0.0653]], "relaxed_in": "r²SCAN+rVV10", "starting_structure": "a calculated one from the Alexandria database"}, "values": {"filled_shells": {"K 3p": {"electrons_per_atom": 6.0, "centre_eV": -12.75, "lower_mark_eV": -12.9, "upper_mark_eV": -12.3}, "Y 4d": {"electrons_per_atom": 1.7, "centre_eV": null, "lower_mark_eV": null, "upper_mark_eV": -1.1}, "Zr 4d": {"electrons_per_atom": 2.5, "centre_eV": null, "lower_mark_eV": null, "upper_mark_eV": -1.6}, "S 3p": {"electrons_per_atom": 4.9, "centre_eV": -1.6, "lower_mark_eV": -2.7, "upper_mark_eV": -0.5}}, "shares_within_0.3_eV_of_the_valence_band_top_percent": {"S 3p": 96, "Y 4d": 2, "Zr 4d": 1, "the rest": 2}, "shares_within_0.3_eV_of_the_conduction_band_bottom_percent": {"Zr 4d": 48, "Y 4d": 30, "S 3p": 12, "the rest": 10}, "shares_of_the_highest_filled_state_percent": {"S 3p": 99, "the rest": 1}, "shares_of_the_lowest_empty_state_percent": {"Zr 4d": 43, "Y 4d": 35, "S 3p": 11, "the rest": 10}}, "ground_state": {"method": "r²SCAN+rVV10", "program": "our DFT code", "energy_above_hull_meV_per_atom": 0, "magnetic_order": "none"}, "notes_on_the_results": {"notes": ["Part of Y 4d lies far down, among the s bands, which pull its lower mark down to −11.2 eV, and can pull its centre too, which comes out at −2.97 eV, so neither is given as a value.", "Part of Zr 4d lies far down, among the s bands, which pull its lower mark down to −9.0 eV, and can pull its centre too, which comes out at −2.74 eV, so neither is given as a value.", "The highest energy at which K 3p holds most of the states is −12.62 eV, and the next band begins 0.50 eV above that."]}, "run_times": {"this_property": ["Our DFT code, r²SCAN+rVV10 single point with density of states (15 atoms, 4×4×4 k-mesh, 9×9×9 k-mesh for the density of states): 35 s on 16 vCPUs (Intel Xeon)."]}}